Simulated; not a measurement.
{"formula": "Sc4Pd2Al", "space_group": "R-3m", "property": "relaxed structure and formation energy", "method": {"name": "r²SCAN", "program": "dft", "known_error": "On alloys and other crystals with few anions or none in our tests, it missed measured formation enthalpies by 0.05 eV per atom and volumes by 1.5% on average. Its competing phases and elements may have used any of our builds. Put on one zero, their energies agreed within 0.13 meV per atom in nine of ten, but about one magnetic run in fifty ended in another state."}, "notes": ["A learned potential took the relaxation's first steps, and DFT finished it. No distortion of lower symmetry was looked for, except any that an order of spins or orbitals brings, so the crystal may be unstable against one.", "The hull is built from a list of measured and predicted phases of these elements, in the same method. Most of those were relaxed by a learned potential and then loosely by DFT, which in a few left the potential's cell as it was.", "In our tests the cohesive energies of 22 transition metals missed by 0.4 eV per atom on average, and a compound carries its elements' errors in proportion.", "The states at the Fermi level are averaged over about 0.1 eV.", "A label such as Sc1 counts that element's sites, in the structure's order.", "The formation energy is relative to hcp Sc (ferromagnetic in r²SCAN, unlike the real metal; the moments lower that metal by about 40 meV per Sc atom), fcc Pd (ferromagnetic in r²SCAN, unlike the real metal; the moments lower that metal by about 10 meV per Pd atom) and fcc Al.", "Our list of phases has no other structure of this formula, so none was compared."], "structure": {"cell": {"a": 4.667, "c": 22.241}, "sites": [["Sc", "6c", 0, 0, 0.131], ["Sc", "6c", 0, 0, 0.3857], ["Pd", "6c", 0, 0, 0.2579], ["Al", "3a", 0, 0, 0]], "relaxed_in": "r²SCAN", "before_relaxation": {"source": "a calculated one from the Alexandria database", "space_group": "R-3m", "cell": {"a": 4.685, "c": 22.358}, "sites": [["Sc", "6c", 0, 0, 0.1308], ["Sc", "6c", 0, 0, 0.3851], ["Pd", "6c", 0, 0, 0.257], ["Al", "3a", 0, 0, 0]]}}, "values": {"formation_energy_eV_per_atom": -0.605, "energy_above_hull_meV_per_atom": 88, "cohesive_energy_eV_per_atom": 4.59, "band_gap_eV": 0.0, "states_at_fermi_level_per_eV_per_atom": 0.86, "unenhanced_sommerfeld_coefficient_mJ_per_K2_per_mol_of_atoms": 2.04, "density_g_per_cm3": 4.98, "volume_Å3_per_atom": 19.98, "magnetic_order": "none", "dimensions_of_bonding": 3, "is_polar": false, "nearest_neighbours_Å": {"Sc–Pd": 2.74, "Sc–Al": 2.91}, "neighbours": {"Sc1": "4 Pd (1 at 2.82 and 3 at 2.97 Å), 1 Al at 2.91 Å and 6 Sc (3 at 3.13 and 3 at 3.21 Å)", "Sc2": "4 Pd (3 at 2.74 and 1 at 2.84 Å), 3 Al at 2.94 Å and 6 Sc (3 at 3.21 and 3 at 3.56 Å)", "Pd": "8 Sc at 2.74 to 2.97 Å and 3 Al at 3.17 Å", "Al": "8 Sc (2 at 2.91 and 6 at 2.94 Å) and 6 Pd at 3.17 Å"}, "lowest_mixture_of_other_formulas": [{"formula": "Sc2Pd", "space_group": "Fd-3m", "share_of_atoms": 0.624, "formation_energy_eV_per_atom": -0.662, "structure_is_from": "the Materials Project"}, {"formula": "Sc11Pd4Al9", "space_group": "Cmmm", "share_of_atoms": 0.241, "formation_energy_eV_per_atom": -0.677, "structure_is_from": "Alexandria"}, {"formula": "Sc6Pd5Al7", "space_group": "P6_3/mcm", "share_of_atoms": 0.135, "formation_energy_eV_per_atom": -0.864, "structure_is_by_analogy": true}], "energy_above_that_mixture_meV_per_atom": 88}, "notes_on_the_results": {"notes": ["No lower state came from starting with parallel or opposed spins. The first, coarse run had moments, which died in the relaxation."]}, "run_times": {"relaxation_and_ground_state": ["The learned potential PET-MAD, first guess at the structure, which DFT may not use (7 atoms): 14 s on 4 vCPUs (AMD EPYC).", "r²SCAN single point, 11 runs: from 7 s (7 atoms, 64 k-points, spin-polarised) to 28 s (14 atoms, 128 k-points, spin-polarised, light settings) on 4 vCPUs (Intel Xeon), summing to 3.2 min.", "r²SCAN relaxation, 2 runs (7 atoms, 256 k-points, spin-polarised, 5 steps): 8 to 16 s each on 16 vCPUs (Intel Xeon).", "r²SCAN single point with band energies (7 atoms, 338 k-points, bands at 154 k-points): 17 s on 4 vCPUs (Intel Xeon).", "Together these used 21 vCPU-minutes."]}}